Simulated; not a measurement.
{"formula": "TiSnS4", "space_group": "P2/m", "property": "electric field gradients and quadrupole couplings", "method": {"name": "r²SCAN+rVV10", "program": "dft", "known_error": "In our tests on 74 crystals, 83 quadrupole couplings of various elements lay typically 10% from the measured ones, and within 25% four times in five, though small ones can be far off."}, "notes": ["The gradients are for atoms at rest. Vzz is the tensor's principal value of largest size. A coupling is the size of eQVzz/h, for the isotope's tabulated quadrupole moment Q (Stone, IAEA, INDC(NDS)-0833, 2021). A site's number counts its element's sites in the structure's order.", "Spin–orbit coupling is left out, which can move the gradients at and beside Sn. In our tests it moved some heavy elements' by next to nothing, and Bi's in Bi₂Se₃ by over half."], "caution": "Some of these results are doubtful; see the notes after them.", "values": {"sites": {"Ti": {"Vzz_1e21_V_per_m2": 1.51, "asymmetry": 0.74, "Vzz_axis": "towards a neighbouring S", "isotope": "49Ti", "quadrupole_coupling_size_MHz": 8.99, "highest_NQR_line_MHz": 1.81}, "Sn": {"Vzz_1e21_V_per_m2": 6.05, "asymmetry": 0.08}, "S1": {"Vzz_1e21_V_per_m2": -7.28, "asymmetry": 0.33, "isotope": "33S", "quadrupole_coupling_size_MHz": 12.2, "highest_NQR_line_MHz": 6.21}, "S2": {"Vzz_1e21_V_per_m2": 4.99, "asymmetry": 0.44, "isotope": "33S", "quadrupole_coupling_size_MHz": 8.38, "highest_NQR_line_MHz": 4.32}}}, "structure": {"cell": {"a": 6.24, "b": 3.535, "c": 5.831, "beta": 88.96}, "sites": [["Ti", "1a", 0, 0, 0], ["Sn", "1e", 0.5, 0.5, 0], ["S", "2m", 0.3207, 0, 0.2468], ["S", "2n", 0.1543, 0.5, 0.7594]], "relaxed_in": "r²SCAN+rVV10", "starting_structure": "a calculated one from the Open Quantum Materials Database"}, "ground_state": {"method": "r²SCAN+rVV10", "program": "dft", "energy_above_hull_meV_per_atom": 73, "magnetic_order": "none"}, "notes_on_the_results": {"notes": ["At Sn, S1 and S2, a coarser mesh of k-points may change the gradient by up to a quarter, or by 0.04 × 10²¹ V/m² where it is small.", "The remaining notes are on the crystal's structure and ground state.", "The crystal's relaxation moved far from the starting structure.", "The ground state's bands, in r²SCAN+rVV10, touch or overlap only slightly, and that functional can close a real gap."]}, "run_times": {"this_property": ["r²SCAN+rVV10 single point with electric field gradients, 2 runs (6 atoms): 15 s (1,430 k-points) and 21 s (3,060 k-points) on 16 vCPUs."]}}